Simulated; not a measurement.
{"formula": "Tl2AgPdF6", "space_group": "I4/m", "property": "orbital make-up of the electronic states", "method": {"name": "r²SCAN, with Löwdin's projections of the states", "program": "our DFT code", "known_error": "In our tests on 61 crystals, our DFT code and VASP agreed within 0.05 eV on a centre and 1 point on a share nine times in ten, but another choice of orbitals often changes a share by 10 to 60% of itself, and typically moves a centre by 0.1 eV, or by 0.3 for an early metal's d and 0.7 for a metal's p."}, "notes": ["Our DFT code projects the states on free atoms' orbitals, made orthogonal by Löwdin's method, and our own script averages over energy, so counts and shares are approximate.", "A shell's centre is the mean energy of the middle 80% of its filled states, over all its element's atoms, and its marks are the means around their 10% and 90% points. Its count includes its share of the bonds, so a formally empty shell has one too.", "What a shell has below the lowest energy that is counted, as in the 2s bands of N, O and F, is left out, so its count can be short.", "Energies are from the Fermi level, and states are counted down to −12 eV, or −17 for Tl 6s. A shell may have gaps between its marks, so its centre is a mean and needn't be a level. Weight in a distant band can pull a mark far out, and the centre too.", "Densities of states are of both spins, and are converged to about 5%, except beside narrow peaks and in dips. Those at the Fermi level are averaged over about 0.1 eV, so beside a steep edge they take in its tail.", "The rest of the states lies in shells that aren't named, such as most elements' outer s, or in no orbital, as between the atoms. Most metals' empty p shells aren't projected on, so their neighbours' counts and shares take in part of that weight.", "These states are calculated without spin–orbit coupling, which would split Tl 6p.", "The remaining notes are on the crystal's structure and ground state.", "Without a U, r²SCAN can turn an insulating oxide or halide with moments into a metal.", "r²SCAN can give a metal moments that are too large, or that the real one lacks, and can choose the wrong order."], "caution": "The crystal's structure or ground state is in some doubt; see the notes after the results.", "values": {"filled_shells": {"Tl 6s": {"electrons_per_atom": 1.9, "centre_eV": -3.77, "lower_mark_eV": -6.2, "upper_mark_eV": -2.3}, "Tl 6p": {"electrons_per_atom": 0.4, "centre_eV": -4.73, "lower_mark_eV": -6.1, "upper_mark_eV": -2.3}, "Ag 4d": {"electrons_per_atom": 9.7, "centre_eV": -2.36, "lower_mark_eV": -5.2, "upper_mark_eV": -1.3}, "Pd 4d": {"electrons_per_atom": 8.1, "centre_eV": -3.14, "lower_mark_eV": -6.6, "upper_mark_eV": -1.3}, "F 2p": {"electrons_per_atom": 5.6, "centre_eV": -4.64, "lower_mark_eV": -6.4, "upper_mark_eV": -2.4}}, "states_at_the_fermi_level_per_eV_per_atom": 0.13, "mean_states_per_eV_per_atom_in_ranges_from_the_fermi_level": {"−1.5 to 0 eV": 0.25, "−0.3 to 0 eV": 0.097, "0 to 0.3 eV": 0.17, "0 to 1.5 eV": 0.18}, "shares_at_the_fermi_level_percent": {"Pd 4d": 40, "F 2p": 38, "Ag 4d": 17, "the rest": 4}, "states_at_the_fermi_level_per_eV_per_atom_of_its_element": {"Tl 6s": 0.0, "Tl 6p": 0.003, "Ag 4d": 0.23, "Pd 4d": 0.54, "F 2p": 0.085}}, "structure": {"cell": {"a": 6.113, "c": 8.719}, "sites": [["Tl", "4d", 0, 0.5, 0.25], ["Ag", "2a", 0, 0, 0], ["Pd", "2b", 0, 0, 0.5], ["F", "4e", 0, 0, 0.258], ["F", "8h", 0.247, 0.2816, 0]], "relaxed_in": "r²SCAN", "starting_structure": "a calculated one from the Open Quantum Materials Database"}, "ground_state": {"method": "r²SCAN", "program": "our DFT code", "energy_above_hull_meV_per_atom": 10, "magnetic_order": "ferromagnetic"}, "notes_on_the_results": {"notes": ["Within 1.5 eV of the Fermi level the density of states, per eV and atom and averaged over about 0.1 eV, is highest (1.25) at the lower end of that range. Within 1.5 eV of the Fermi level it is lowest (0.022) at −0.85 eV.", "The remaining notes are on the crystal's structure and ground state.", "The Pd ions lie on a symmetry axis and, by a rough count from the net moment, may have their d level partly filled, and no run started from a Jahn–Teller distortion that alternates from ion to ion. So r²SCAN could have missed a gap that needs such a distortion, or an order of the orbitals or charges."]}, "run_times": {"this_property": ["Our DFT code, r²SCAN single point with density of states (10 atoms, 8×8×8 k-mesh, 15×15×15 k-mesh for the density of states, spin-polarised): 81 s on 16 vCPUs (Intel Xeon)."]}}